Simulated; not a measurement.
{"formula": "C8H16Cl2CuHg2N8", "space_group": "P-1", "property": "band gap", "method": {"name": "HSE06, without phonons or spin–orbit coupling, but for the values that name the coupling", "program": "dft", "known_error": "In our tests on 44 magnetic insulators of 3d metals, HSE06 missed the measured gap, mostly an edge of absorption, by 0.7 eV on average, and was usually too wide."}, "notes": ["The least direct gap is taken within one spin.", "Excitations within a partly filled d shell can absorb light far below this gap.", "That is with the moments along c, and is only an estimate, since a magnet's band edges may be other states in the two methods.", "Coordinates of k are in the reciprocal axes of the conventional cell.", "The remaining notes are on the crystal's structure and ground state.", "r²SCAN+rVV10 can choose the wrong magnetic order, or give one to a crystal that really has none."], "caution": "The crystal's structure or ground state is in some doubt; see the notes after the results.", "values": {"band_gap_eV": 3.9, "gap_type": "between opposite spins", "valence_top_at": "zone-boundary point k = (0.5, 0.5, 0)", "conduction_bottom_at": "zone-boundary point k = (0.5, 0, −0.5)", "least_direct_gap_eV": 4.41, "least_direct_gap_at": "zone-boundary point k = (0.5, 0.5, 0)", "band_gap_with_spin_orbit_eV": 3.9, "sizes_of_the_largest_moments_within_atomic_spheres_μB": {"Cu": 0.69}}, "structure": {"cell": {"a": 6.135, "b": 7.853, "c": 9.955, "alpha": 71.36, "beta": 86.17, "gamma": 71.36}, "sites": [["Cu", "1a", 0, 0, 0], ["Hg", "2i", 0.3252, 0.2868, 0.5362], ["C", "2i", 0.0828, 0.8414, 0.7781], ["C", "2i", 0.1764, 0.6754, 0.9097], ["C", "2i", 0.3136, 0.2213, 0.7519], ["C", "2i", 0.3451, 0.2918, 0.3294], ["N", "2i", 0.1067, 0.0192, 0.1773], ["N", "2i", 0.2445, 0.749, 0.0142], ["N", "2i", 0.2963, 0.1852, 0.8737], ["N", "2i", 0.3505, 0.3023, 0.2105], ["H", "2i", 0.0274, 0.7977, 0.6963], ["H", "2i", 0.0394, 0.6166, 0.9549], ["H", "2i", 0.1578, 0.8945, 0.2589], ["H", "2i", 0.2144, 0.9077, 0.7343], ["H", "2i", 0.2439, 0.0687, 0.153], ["H", "2i", 0.2645, 0.6523, 0.1128], ["H", "2i", 0.3188, 0.5645, 0.8869], ["H", "2i", 0.3995, 0.7712, -0.0101], ["Cl", "2i", 0.191, 0.6756, 0.4713]], "relaxed_in": "r²SCAN+rVV10", "starting_structure": "a measured one from the Crystallography Open Database"}, "ground_state": {"method": "r²SCAN+rVV10", "program": "dft", "energy_above_hull_meV_per_atom": 236, "band_gap_eV": 1.74, "band_gap_with_spin_orbit_eV": 1.73, "magnetic_order": "ferromagnetic", "kind_of_order_is_decided_in_this_method": false}, "notes_on_the_results": {"notes": ["The valence top is in the majority spin, and the conduction bottom in the other.", "Spin–orbit coupling doesn't change the gap in r²SCAN+rVV10 on this structure, and so is taken not to change HSE06's.", "The remaining notes are on the crystal's structure and ground state.", "Its volume ends 6% smaller than in the measured structure from which it began. The calculation leaves out thermal and zero-point expansion.", "The magnetic order is undecided, since the lowest states are too close to rank with confidence.", "The gap depends on the order: in r²SCAN+rVV10 and on the same k-points, another state, with opposed spins and no net moment, has a gap that is 0.06 eV wider."]}, "run_times": {"this_property": ["HSE06 single point with band energies (37 atoms, 24 k-points, bands at 5 k-points, spin-polarised): 72 s on 32 vCPUs (Intel Xeon)."]}}